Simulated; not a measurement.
{"formula": "Cu2CdSnSe3S", "space_group": "Cm", "property": "lattice thermal conductivity", "of": {"temperature_K": 600}, "method": {"name": "the phonons' Boltzmann equation with three-phonon, four-phonon and isotope scattering but none by electrons, and wave-like tunnelling between branches, on forces from r²SCAN", "program": "The DFT code, phono3py 4.13 and FourPhonon 1.3, with our own scripts for the force constants", "known_error": "In our tests near 300 K, some in PBEsol, crystals that were too anharmonic for this method or had imaginary modes came out at 0.3 to 4 times the measured value."}, "notes": ["Se and S are ordered here on sites with like surroundings, over which a real sample may mix them at random. The conductivity is the ordered model's. Scattering by disorder is left out, so the disordered alloy's may be several times lower, above all where it mixes unlike masses.", "In r²SCAN the crystal has no gap, or one of under 0.1 eV. Heat that electrons carry, which is most of a good metal's, is left out, and so is their scattering of phonons. In our test, InAs, InSb and black phosphorus, whose calculated gaps are under 0.1 eV, came within 13% of their measured conductivities. Cu, TiC and θ-TaN came within 15% of the lattice's part in published calculations that have that scattering, but W was 4 times as high. Al was about 2 to 3.5 times as high as published even without it. TiN, HfN, TaC and NbC, which were checked for their high values, were 4 to 9 times as high as published lattice parts.", "An element's sites are numbered in the order in which the structure lists them.", "The supercells' electrons are smeared by 0.2 eV, which weakens any anomaly that comes from the Fermi surface.", "Wavevectors q are in the reciprocal axes of the conventional cell. After ≡ comes the shortest equivalent one.", "The values leave out spin–orbit coupling.", "The remaining notes are on the crystal's structure and ground state.", "r²SCAN puts Cu's and Ag's filled d levels too high, so such a compound's gap is typically 0.6 to 1.1 eV too narrow, and can close."], "caution": "Some of these results are doubtful; see the notes after them.", "values": {"conductivity_W_per_m_K": null}, "structure": {"cell": {"a": 8.172, "b": 8.185, "c": 6.962, "beta": 125.59}, "sites": [["Cu", "4b", 0, 0.2357, 0], ["Cd", "2a", 0.4854, 0, 0.4789], ["Sn", "2a", 0.9977, 0, 0.4849], ["Se", "2a", 0.6104, 0, 0.2018], ["Se", "4b", 0.1355, 0.2452, 0.7686], ["S", "2a", 0.0995, 0, 0.2129]], "relaxed_in": "r²SCAN", "starting_structure": "a calculated one from the Open Quantum Materials Database"}, "ground_state": {"method": "r²SCAN", "program": "dft", "energy_above_hull_meV_per_atom": 13, "magnetic_order": "none"}, "notes_on_the_results": {"notes": ["The conductivity isn't settled, since in displacements as large as thermal motion's at 600 K the cubic forces are 32.9% of the harmonic ones, and we trust force constants of the lattice at rest only up to 30%. The fitted force constants give no imaginary phonon.", "Its phonons' widths are on average 10.1% of their frequencies, where we trust this perturbation theory only up to 8%. Without four-phonon scattering, whose calculated rates are unsure once they are so high, the mean width would be 5.8%. The solution itself came to 2.19 W/(m K), as a mean over directions. That and the figures below may be far off, and count as no values. In our tests, crystals that were too anharmonic mostly came out at 0.4 to 0.9 times their measured conductivities, but CuI at 4 times. The force constants were fitted to the forces in 178 randomly displaced supercells, without the long-range forces of Born charges, which need a gap.", "By direction, the solution came to 2.40 W/(m K) along a, 2.13 along b and 2.19 along c, and its principal values are 2.03, 2.13 and 2.41. The lowest lies 6° from the normal to a and b.", "The heat capacity is 1.73 MJ/(m³ K). In displacements as large as classical thermal motion's, the cubic forces are 33% of the harmonic ones. The strongest bonds set that figure, which says little of a loosely held atom. Over all the modes, most of which carry little heat, the phonons' widths are on average 10.1% of their frequencies, and would be 5.8% without four-phonon scattering. Four-phonon collisions make 29% of the scattering of those that carry the heat.", "Half of the heat is carried by phonons below 25 cm⁻¹, and nine tenths below 55, in a spectrum that reaches 316 and whose widest gap runs from 231 to 264. Half is carried by free paths of over 88 nm, in modes that hold 0.30% of the heat capacity. Half is carried by phonons that are faster than 2.1 km/s, and half by those that live longer than 38 ps. These medians follow whichever modes still carry the heat, so more scattering can raise them.", "By frequency, 30% of the heat is carried below 20 cm⁻¹, and from there, in steps of 10 cm⁻¹, the shares are 35, 17, 7, 2, 2 and 2%, with 5% above 80. By branch, counted from the lowest at each wavevector, the first 6 carry 35, 30, 25, 1, 1 and 1%, and the other 18 together 7%.", "These are the 8 modes with the largest shares of the heat on this mesh of 1,458 wavevectors, each with its number of equivalent wavevectors, its frequency, speed and lifetime, and their joint share: branch 3 at q = (1/9, 0, −1/9), ×2, 24 cm⁻¹, 4.3 km/s, 78 ps, 4.1%; branch 3 at q = (1/9, 0, 0), ×2, 24 cm⁻¹, 4.3 km/s, 70 ps, 3.6%; branch 3 at q = (0, 0, 1/9), ×2, 25 cm⁻¹, 3.7 km/s, 76 ps, 3.1%; branch 3 at q = (0, 1/9, 0), ×2, 19 cm⁻¹, 4.2 km/s, 70 ps, 2.9%; branch 3 at q = (1/9, 1/9, 0), ×4, 29 cm⁻¹, 4.0 km/s, 38 ps, 2.8%; branch 1 at q = (1/9, 1/9, 0), ×4, 13 cm⁻¹, 2.2 km/s, 100 ps, 2.4%; branch 3 at q = (1/9, 1/9, −1/9), ×4, 29 cm⁻¹, 3.9 km/s, 32 ps, 2.3%; branch 1 at q = (1/9, 1/9, −1/9), ×4, 13 cm⁻¹, 2.2 km/s, 93 ps, 2.2%. The modes nearest Γ also stand for the longer waves that the mesh misses, so their shares, and those of the lowest frequencies, depend on the mesh. The four-phonon rates are sampled at random, so the lifetime and share of a mode that is scattered mostly that way can be far off.", "It would be 41% higher without four-phonon scattering, the same with one isotope of each element, and the same by relaxation times, which treat every collision as resisting the flow. Tunnelling between modes gives 7% of it, or 0.15 W/(m K), which is left out of the shares of the heat above. Our own correction for the longest sound waves, which phono3py's mesh samples poorly, gives 16% of the conductivity. In grains of 100 nm, whose walls scatter every phonon, it is 1.22 W/(m K), or 56% as much. That includes 0.15 W/(m K) of tunnelling, which was calculated again with the walls' scattering added to the modes' widths. Of the heat in those grains, tunnelling aside, half is carried below 32 cm⁻¹ and nine tenths below 74, and the lowest three branches carry 81%. With tunnelling, the conductivity within such a grain is 1.35 W/(m K) along a, 1.26 along b and 1.17 along c. Tunnelling isn't calculated again for the mean values without four-phonon scattering and with one isotope of each element, but is held at 0.15 W/(m K).", "By the fitted force constants, the lowest optical mode at Γ is 51 cm⁻¹, moving the atoms mostly along a, with 33% of its kinetic energy on Cd, 30% on Cu and 28% on Se (20% on Se2); and the lowest mode of the waves that double the cell, at the zone-boundary point q = (1, 0, 0) ≡ (0, 1, 0), is 40 cm⁻¹, moving the atoms mostly along b, with 42% of its kinetic energy on Cd, 34% on Se (33% on Se2) and 24% on Sn. Under 40 cm⁻¹ the fit can be off by tens of cm⁻¹, and can hide a weak instability. A mode can be low because its atoms are heavy, so these shares needn't show which atom is held most loosely.", "At 600 K its phonons are strongly damped. Heat then also shifts their frequencies, which is left out, and can change the value by a third or more.", "A separate calculation of its harmonic spectrum, by frozen waves, found no imaginary mode at its own wavevectors."]}, "run_times": {"this_property": ["Drawing of randomly displaced supercells: 1 s on 4 vCPUs (Intel Xeon).", "r²SCAN single point, 182 runs: from 13 s (24 atoms, 40 k-points) to 84 s (40 atoms, 60 k-points) on 16 vCPUs (AMD EPYC), summing to 1.7 h.", "phono3py and FourPhonon, phonon Boltzmann transport with three-phonon scattering and randomly sampled four-phonon processes, after a fit of force constants to given forces (8 atoms, 1,458 three-phonon q-points): 5.7 min on 16 vCPUs (AMD EPYC).", "Together these used 29 vCPU-hours."]}}